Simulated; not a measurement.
{"formula": "BiSnF7", "space_group": "P2_1/c", "property": "Bader charges", "method": {"name": "r²SCAN, with Bader's analysis of the density", "program": "our DFT code", "known_error": "In our tests on over 100 crystals, our DFT code's and VASP's mean charges of an element differed by 0.01 e in the median, and by about 0.3 e at most, in perchlorates, where our DFT code's match a calculation with all the electrons."}, "notes": ["A Bader charge is not an oxidation state: in a salt it's usually smaller, and in an alloy it also counts how the atoms share the space.", "Our own script averages the atoms' charges, and gives any maximum of the density on a bond between two like atoms of a non-metal or metalloid to those atoms.", "The values leave out spin–orbit coupling.", "The remaining notes are on the crystal's structure and ground state.", "Without spin–orbit coupling, the gap in r²SCAN of a compound of Pb, Bi or Po can be far wider than the real one, as it is in PbTe and Bi₂Te₃.", "With spin–orbit coupling a gap in r²SCAN is usually too narrow, so it needn't be nearer the real one than the gap without."], "caution": "The crystal's structure or ground state is in some doubt; see the notes after the results.", "structure": {"cell": {"a": 9.154, "b": 5.619, "c": 12.293, "beta": 118.03}, "sites": [["Bi", "4e", 0.1849, 0.24, 0.2628], ["Sn", "4e", 0.2719, 0.7429, 0.0413], ["F", "4e", 0.0273, 0.7424, 0.9449], ["F", "4e", 0.0329, 0.5982, 0.7303], ["F", "4e", 0.2517, 0.5571, 0.1703], ["F", "4e", 0.2696, 0.0305, 0.1321], ["F", "4e", 0.2725, 0.0578, 0.457], ["F", "4e", 0.2887, 0.5628, 0.4143], ["F", "4e", 0.4867, 0.2222, 0.3636]], "relaxed_in": "r²SCAN", "starting_structure": "a guess, made by putting other elements into another crystal's structure, and relaxing or resizing it with learned potentials"}, "values": {"mean_charges_e": {"Bi": 2.37, "Sn": 2.87, "F": -0.75}, "mean_basin_volumes_Å3": {"Bi": 15.9, "Sn": 9.3, "F": 15.5}}, "ground_state": {"method": "r²SCAN", "program": "our DFT code", "energy_above_hull_meV_per_atom": 0, "magnetic_order": "none"}, "notes_on_the_results": {"notes": ["The basins leave out 4% of the cell, where the density is under 0.001 electrons per bohr³.", "The remaining notes are on the crystal's structure and ground state.", "The ground state's band edges weren't searched for again with spin–orbit coupling, so its gap with that may be too wide."]}, "run_times": {"this_property": ["Our DFT code, r²SCAN single point with Bader charges (36 atoms, 72 k-points): 23 s on 16 vCPUs (AMD EPYC)."]}}